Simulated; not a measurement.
{"property": "hyperfine couplings of a paramagnetic defect, as ESR and ENDOR would see them", "host": "zinc-blende GaAs", "formula": "GaAs", "defect": "Rh on a site of Ga", "symbol": "Rh_Ga", "charge": -1, "spin_S": "3/2", "method": "Every coupling is calculated by DFT, and not measured, in the plane-wave PAW program VASP 6.6.1 (a patched build), with the tensors as in Szász, Hornos, Marsman and Gali (Phys. Rev. B 88, 075202). Each is under its method's name: the screened hybrid HSE06; DD-PBE0, an unscreened hybrid with a share of 1/ε∞ = 0.086 of exact exchange (with ε∞ from r²SCAN in our DFT code); the meta-GGA r²SCAN; or the GGA PBEsol. With less exact exchange a trapped carrier tends to spread further. The cell has 216 sites, on r²SCAN's lattice from our DFT code, with one mean-value k-point, a cutoff of 400 eV and the PAW files As_GW, Ga_GW and Rh_sv_GW. The starting structure and the spin came from an earlier search over sites, shapes and spins, in r²SCAN and HSE06 in our DFT code. HSE06 relaxed it at that spin, aiming at forces under 0.05 eV/Å. Each method was then made self-consistent at that one structure and spin, from HSE06's orbitals. To show the one k-point's error, which is probably smaller in the hybrids, PBEsol was also run on a 2×2×2 Monkhorst–Pack mesh. The contact term includes VASP's perturbative term for the core's polarisation at Rh, which VASP finds with a GGA's potential in every method. It leaves out the frozen core's polarisation at As and Ga. No quadrupole coupling is given for Ga, as the field gradient there depends too much on the PAW file or on spin–orbit coupling. No zero-field splitting is given, since this method can't give one for spins on heavier atoms or on separate anions. The calculation is scalar-relativistic, with no spin–orbit coupling, and so has no g shift and no orbital term. It has no vibrations either. Nuclear spins, moments and abundances are from EasySpin's table, after Stone (IAEA INDC(NDS)-0658 and 0650).", "lab_check": "For transition-metal guests' own nuclei, the method missed its check against 28 measured couplings: HSE06's median error in a coupling's size was 39%, with 8 within 30%. DD-PBE0's was 39%, r²SCAN's 51% and PBEsol's 48%. Even the 16 d³ and d⁵ ions of V to Fe, which have little orbital moment, were all too small in size in HSE06, by 30 to 57%. The 5 d⁷ and d⁸ ions of Co, Ni and Cu, whose orbital term is left out, were all too large, by 15 to 216%. For nuclei other than transition-metal guests' own, the method passed its check against 73 measured couplings of 45 centres: HSE06's median error in a coupling's size was 7%, with 65 within 30%. DD-PBE0's was 7%, r²SCAN's 10% and PBEsol's 19%. HSE06's median error in 16 measured quadrupole couplings' sizes was 8%, and 58 of 71 centres had the point group of their source's model. Signs weren't checked, and many of the measured values were read from abstracts or from others' tables. Another 8 measured centres have no finished calculation.", "known_error": "In tests in HSE06 on a few centres, the largest coupling of the atom with the most spin changed by up to 7% in a cell twice as large (5 centres, in SiC, AlN, Si₃N₄ and HfO₂), by up to 3% with a higher cutoff and finer grids (9 centres), and by under 1% when relaxed further (10). In the first two of those tests, weaker couplings changed by up to 11% and 6%. All of those were at the Γ point. For five more centres in smaller cells of InGaZnO₄, In₂O₃ and ZnO, three of them at a mean-value point, the higher cutoff and finer grids changed none by over 4%. In narrower gaps the spin reaches further, and the errors are larger: for Se⁺ in Si, in PBEsol, 512 sites on a mesh changed the nearest Si's coupling by about 20%, and a weaker one by over a factor of two. Each PAW file was tested on a few small radicals or free ions, against all-electron X2C in PySCF in the same functional, with the coupling's operator by our own code. Each isotope below has VASP's error in a for the worst test with s-like spin, and for the worst with pure p or d spin, whose a comes from polarisation alone, where there was such a test. Those errors are percentages of the all-electron HSE06 value, and a positive one lies on the side away from zero. With p or d spin, much of r²SCAN's and PBEsol's difference from HSE06 in a is this error in the core's treatment, so b and the atoms' spins compare the functionals more fairly. The field gradients weren't tested in that way. Quadrupole couplings of B, Zn, Ga, Ge and In may be somewhat off. Searching 47 defects again, with three times the random moves, found a state that was over 0.1 eV lower at 5 of their 154 stable charges (3%), all in oxides.", "definitions": "Couplings are for H = S·A·I, with the state's whole spin S, and include the sign of the isotope's magnetic moment. The isotropic part a is the contact term. The axial part b is half of the dipolar principal value of largest size, so an axial tensor has a + 2b along its axis and a − b across it. At g = 2, 28.0 MHz splits a line by 1 mT. Vzz is the electric field gradient's principal value of largest size, and η is |Vxx − Vyy|/|Vzz|. In the methods other than HSE06, b and Vzz are from the principal values whose axes lie nearest to HSE06's. An atom's spin is the net spin, in electrons, of all the space that is nearer to it than to any other atom, so a vacancy's is shared among its neighbours. The parts by angular momentum are those within its PAW sphere, which misses much of a diffuse orbital and can take in some of a neighbour's. Places are in Å from the defect's middle. They and the axes are in the Cartesian frame of the primitive cell below. A small v is a vacancy.", "notes": ["Another state, with S = 1/2, was relaxed too, and in HSE06 lies 0.15 eV above this one.", "Spin lies in the d shell of Rh. Except in high-spin d⁵ and octahedral d³, the missing orbital term can change its couplings by up to a factor of three, or even their sign."], "structure_in_HSE06": {"in_words": "One Rh lies on a 4-fold site of Ga, with 4 As at 2.42 to 2.43 Å.", "atoms_as_element_x_y_z_spin": ["Rh 0.00 0.00 0.00 1.60", "As 1.40 1.41 1.39 0.16", "As -1.41 -1.40 1.39 0.16", "As -1.40 1.40 -1.40 0.16", "As 1.40 -1.39 -1.41 0.16"]}, "spin_on_all_atoms_by_element": {"HSE06": {"As": 0.98, "Ga": 0.41, "Rh": 1.6}, "DD-PBE0": {"As": 1.12, "Ga": 0.48, "Rh": 1.4}, "r²SCAN": {"As": 1.08, "Ga": 0.45, "Rh": 1.47}, "PBEsol": {"As": 1.21, "Ga": 0.55, "Rh": 1.24}, "PBEsol on the mesh": {"As": 1.21, "Ga": 0.55, "Rh": 1.24}}, "isotopes": {"¹⁰³Rh": {"I": "1/2", "γ/2π_MHz/T": -1.348, "natural_abundance_percent": 100.0, "tests_on_radicals": {"with pure d spin": {"all_electron_a_in_HSE06_MHz": 95.3, "VASP's_error_percent": {"HSE06": 2, "r²SCAN": 7, "PBEsol": 1}}}}, "⁷⁵As": {"I": "3/2", "γ/2π_MHz/T": 7.315, "Q_barn": 0.314, "natural_abundance_percent": 100.0, "tests_on_radicals": {"with s-like spin": {"all_electron_a_in_HSE06_MHz": 1127, "VASP's_error_percent": {"HSE06": 2, "r²SCAN": -3, "PBEsol": 3}}, "with pure p spin": {"all_electron_a_in_HSE06_MHz": -25.0, "VASP's_error_percent": {"HSE06": 43, "r²SCAN": 218, "PBEsol": -30}}, "VASP's_error_in_b_in_HSE06_percent": 1}}, "⁶⁹Ga": {"I": "3/2", "γ/2π_MHz/T": 10.248, "Q_barn": 0.171, "natural_abundance_percent": 60.108, "tests_on_radicals": {"with s-like spin": {"all_electron_a_in_HSE06_MHz": 1783, "VASP's_error_percent": {"HSE06": 1, "r²SCAN": -4, "PBEsol": 1}}, "with pure p spin": {"all_electron_a_in_HSE06_MHz": -310, "VASP's_error_percent": {"HSE06": 6, "r²SCAN": 39, "PBEsol": 2}}, "VASP's_error_in_b_in_HSE06_percent": 3}}}, "about_the_shells": "No symmetry was imposed on the runs. The approximate point group has those of the crystal's operations that keep the nearby atoms within 0.07 Å (0.2 Å in a flexible network, if its bonds match), and the main spins and their couplings within 15%, in HSE06 or on a mesh if one was run. Spins and tensors are averaged over it, since the supercell and its k-point often have less symmetry than the defect. Where they split like nuclei by more than that, the group found is too low. A shell is the nuclei of one element that lie about as far from the defect's middle and whose principal values match within about 5% of the largest, by symmetry or by chance. Its values are their mean, and its place, neighbours and axis are those of one of them. Only the defect's own atoms, those with the most spin and the most strongly coupled are given, and none that lies nearly as close to the defect's image in the next cell. The values are for one frozen structure, whose spin can be gathered on fewer atoms than ESR finds. A real centre that hops or tunnels between like distortions shows their average, and one on another of the host's sites may differ.", "approximate_point_group": "Td", "shells": [{"nucleus": "¹⁰³Rh", "count": 1, "role": "the defect's own and the one with the most spin in HSE06", "place_Å": "0.00 0.00 0.00", "neighbours": "4 As at 2.42 to 2.43 Å", "spin_on_each_atom": {"HSE06": 1.602, "DD-PBE0": 1.4, "r²SCAN": 1.468, "PBEsol": 1.24, "PBEsol on the mesh": 1.24}, "spin_in_its_sphere_in_HSE06": {"s": 0.004, "p": 0.07, "d": 1.268, "f": -0.001}, "isotropic_a_MHz": {"HSE06": 25.4, "DD-PBE0": 17.3, "r²SCAN": 27.9, "PBEsol": 9.13, "PBEsol on the mesh": 9.22}, "core's_part_of_a_in_HSE06_MHz": 8.69, "axial_b_MHz": {"HSE06": 0.0, "DD-PBE0": 0.0, "r²SCAN": 0.0, "PBEsol": 0.0, "PBEsol on the mesh": 0.0}, "principal_values_in_HSE06_MHz": [25.4, 25.4, 25.4]}, {"nucleus": "⁷⁵As", "count": 4, "place_Å": "1.40 -1.39 -1.41", "from_the_nearest_atom_with_the_most_spin_Å": 2.43, "neighbours": "1 Rh at 2.43 Å and 3 Ga at 2.43 to 2.44 Å", "spin_on_each_atom": {"HSE06": 0.16, "DD-PBE0": 0.171, "r²SCAN": 0.166, "PBEsol": 0.172, "PBEsol on the mesh": 0.172}, "spin_in_its_sphere_in_HSE06": {"s": 0.011, "p": 0.054, "d": 0.006}, "isotropic_a_MHz": {"HSE06": 86.8, "DD-PBE0": 76.9, "r²SCAN": 87.7, "PBEsol": 69.9, "PBEsol on the mesh": 70.0}, "axial_b_MHz": {"HSE06": 11.6, "DD-PBE0": 12.7, "r²SCAN": 12.4, "PBEsol": 12.6, "PBEsol on the mesh": 12.5}, "principal_values_in_HSE06_MHz": [110, 75.1, 75.1], "axis_of_b_in_HSE06": "-0.58 0.58 0.58", "quadrupole_coupling_eQVzz/h_MHz": {"HSE06": -45.4, "DD-PBE0": -36.5, "r²SCAN": -39.5, "PBEsol": -31.7, "PBEsol on the mesh": -31.7}, "η_in_HSE06": 0.0}, {"nucleus": "⁶⁹Ga", "count": 12, "place_Å": "2.82 -2.82 -0.03", "from_the_nearest_atom_with_the_most_spin_Å": 3.98, "neighbours": "4 As at 2.44 to 2.46 Å", "spin_on_each_atom": {"HSE06": 0.025, "DD-PBE0": 0.028, "r²SCAN": 0.026, "PBEsol": 0.03, "PBEsol on the mesh": 0.03}, "spin_in_its_sphere_in_HSE06": {"s": 0.006, "p": 0.008, "d": 0.005}, "isotropic_a_MHz": {"HSE06": 30.6, "DD-PBE0": 35.1, "r²SCAN": 34.5, "PBEsol": 38.2, "PBEsol on the mesh": 38.2}, "axial_b_MHz": {"HSE06": 1.61, "DD-PBE0": 1.65, "r²SCAN": 1.71, "PBEsol": 1.6, "PBEsol on the mesh": 1.6}, "principal_values_in_HSE06_MHz": [33.8, 29.3, 28.8], "axis_of_b_in_HSE06": "0.45 -0.45 0.77"}, {"nucleus": "⁷⁵As", "count": 12, "place_Å": "4.25 -1.41 -4.26", "from_the_nearest_atom_with_the_most_spin_Å": 6.19, "neighbours": "4 Ga at 2.45 to 2.46 Å", "spin_on_each_atom": {"HSE06": 0.021, "DD-PBE0": 0.024, "r²SCAN": 0.024, "PBEsol": 0.027, "PBEsol on the mesh": 0.027}, "spin_in_its_sphere_in_HSE06": {"s": 0.003, "p": 0.01}, "isotropic_a_MHz": {"HSE06": 18.1, "DD-PBE0": 20.1, "r²SCAN": 21.1, "PBEsol": 22.7, "PBEsol on the mesh": 22.8}, "axial_b_MHz": {"HSE06": 2.41, "DD-PBE0": 2.73, "r²SCAN": 2.74, "PBEsol": 2.93, "PBEsol on the mesh": 2.94}, "principal_values_in_HSE06_MHz": [22.9, 15.8, 15.5], "axis_of_b_in_HSE06": "-0.62 0.48 0.62", "quadrupole_coupling_eQVzz/h_MHz": {"HSE06": -5.88, "DD-PBE0": -5.06, "r²SCAN": -5.35, "PBEsol": -4.32, "PBEsol on the mesh": -4.33}, "η_in_HSE06": 0.05}, {"nucleus": "⁶⁹Ga", "count": 12, "place_Å": "5.67 -5.66 -0.01", "from_the_nearest_atom_with_the_most_spin_Å": 8.01, "neighbours": "4 As at 2.45 to 2.46 Å", "spin_on_each_atom": {"HSE06": 0.006, "DD-PBE0": 0.007, "r²SCAN": 0.007, "PBEsol": 0.008, "PBEsol on the mesh": 0.008}, "spin_in_its_sphere_in_HSE06": {"s": 0.002, "p": 0.003}, "isotropic_a_MHz": {"HSE06": 7.75, "DD-PBE0": 9.6, "r²SCAN": 9.67, "PBEsol": 11.4, "PBEsol on the mesh": 11.4}, "axial_b_MHz": {"HSE06": 0.47, "DD-PBE0": 0.53, "r²SCAN": 0.56, "PBEsol": 0.56, "PBEsol on the mesh": 0.56}, "principal_values_in_HSE06_MHz": [8.7, 7.31, 7.25], "axis_of_b_in_HSE06": "0.50 -0.50 0.71"}, {"nucleus": "⁶⁹Ga", "count": 12, "place_Å": "2.82 -2.82 5.65", "from_the_nearest_atom_with_the_most_spin_Å": 6.92, "neighbours": "4 As at 2.45 to 2.46 Å", "spin_on_each_atom": {"HSE06": 0.0, "DD-PBE0": 0.001, "r²SCAN": 0.001, "PBEsol": 0.001, "PBEsol on the mesh": 0.001}, "isotropic_a_MHz": {"HSE06": 1.74, "DD-PBE0": 2.24, "r²SCAN": 2.05, "PBEsol": 2.6, "PBEsol on the mesh": 2.55}, "axial_b_MHz": {"HSE06": 0.08, "DD-PBE0": 0.1, "r²SCAN": 0.1, "PBEsol": 0.11, "PBEsol on the mesh": 0.11}, "principal_values_in_HSE06_MHz": [1.89, 1.67, 1.65], "axis_of_b_in_HSE06": "0.51 -0.51 0.70"}, {"nucleus": "⁶⁹Ga", "count": 12, "place_Å": "2.83 -5.66 -2.84", "from_the_nearest_atom_with_the_most_spin_Å": 6.94, "neighbours": "4 As at 2.45 to 2.46 Å", "spin_on_each_atom": {"HSE06": 0.0, "DD-PBE0": 0.001, "r²SCAN": 0.0, "PBEsol": 0.001, "PBEsol on the mesh": 0.001}, "isotropic_a_MHz": {"HSE06": -1.61, "DD-PBE0": -1.55, "r²SCAN": -1.64, "PBEsol": -1.5, "PBEsol on the mesh": -1.53}, "axial_b_MHz": {"HSE06": 0.04, "DD-PBE0": 0.03, "r²SCAN": 0.05, "PBEsol": 0.03, "PBEsol on the mesh": 0.03}, "principal_values_in_HSE06_MHz": [-1.68, -1.63, -1.53]}, {"nucleus": "⁶⁹Ga", "count": 6, "place_Å": "0.00 0.01 5.65", "from_the_nearest_atom_with_the_most_spin_Å": 5.65, "neighbours": "4 As at 2.45 to 2.46 Å", "spin_on_each_atom": {"HSE06": 0.0, "DD-PBE0": 0.0, "r²SCAN": 0.0, "PBEsol": 0.001, "PBEsol on the mesh": 0.001}, "isotropic_a_MHz": {"HSE06": 1.16, "DD-PBE0": 1.36, "r²SCAN": 1.3, "PBEsol": 1.6, "PBEsol on the mesh": 1.58}, "axial_b_MHz": {"HSE06": 0.1, "DD-PBE0": 0.09, "r²SCAN": 0.09, "PBEsol": 0.08, "PBEsol on the mesh": 0.08}, "principal_values_in_HSE06_MHz": [1.36, 1.06, 1.06], "axis_of_b_in_HSE06": "0.00 0.00 1.00"}], "agreement_between_methods": {"about": "Each is against HSE06. The overlap is 1 − Σ|s − s′|/Σ(|s| + |s′|) over all atoms, and is 1 where their spins are the same. The counts and the mean are over the shells above that have a principal value of 5 MHz or more in HSE06, and the mean is of the changes' sizes, in the principal value whose axis lies nearest to that of HSE06's largest.", "DD-PBE0": {"overlap_of_the_atoms'_spins": 0.93, "shells_with_the_same_sign_of_a": "5 of 5", "same_strongest_shell": true, "mean_change_in_the_largest_principal_value_percent": 17}, "r²SCAN": {"overlap_of_the_atoms'_spins": 0.96, "shells_with_the_same_sign_of_a": "5 of 5", "same_strongest_shell": true, "mean_change_in_the_largest_principal_value_percent": 13}, "PBEsol": {"overlap_of_the_atoms'_spins": 0.88, "shells_with_the_same_sign_of_a": "5 of 5", "same_strongest_shell": true, "mean_change_in_the_largest_principal_value_percent": 34}}, "host_crystal": {"space_group": "F-43m", "primitive_cell_Å": ["2.8340 -2.8341 0.0000", "-2.8340 0.0000 -2.8340", "2.8340 2.8341 0.0000"], "supercell_matrix": [[3, 6, 3], [3, 0, 3], [3, 0, -3]], "nearest_image_Å": 17}, "run_times": ["a rough start in PBEsol or PBEsol+U, an HSE06 relaxation, and the couplings in HSE06 and then in the three other methods, and in PBEsol on a mesh, in VASP (216 atoms): 24,140 s on 32 vCPUs (AMD EPYC).", "a rough start in PBEsol or PBEsol+U and an HSE06 relaxation of the other state, in VASP (216 atoms): 15,777 s on 32 vCPUs (AMD EPYC)."]}